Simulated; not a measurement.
{"formula": "PaO(OH)Se", "space_group": "P2_1/m", "property": "a calculation that gave no result", "of": {"calculation": "Bader's analysis"}, "method": {"name": "Bader's analysis, for the crystal as relaxed in r²SCAN", "program": "dft"}, "notes": ["The remaining notes are on the crystal's structure and ground state.", "Few compounds of Pa have been made, so a missing competing phase is likelier than usual.", "The ground state's two gaps alone don't show whether spin–orbit coupling has inverted the bands.", "Where empty 5f levels set the gap, that in r²SCAN can be far narrower than a hybrid functional's, and we haven't tested it against measurement.", "With spin–orbit coupling a gap in r²SCAN is usually too narrow, unless the bands are inverted, so it needn't be nearer the real one than the gap without."], "structure": {"cell": {"a": 5.473, "b": 3.729, "c": 6.79, "beta": 101.69}, "sites": [["Pa", "2e", 0.1743, 0.25, 0.2187], ["O", "2e", 0.0628, 0.25, 0.8857], ["O", "2e", 0.6088, 0.25, 0.8685], ["H", "2e", 0.428, 0.25, 0.8278], ["Se", "2e", 0.7364, 0.25, 0.4332]], "relaxed_in": "r²SCAN", "starting_structure": "a calculated one from the Alexandria database"}, "ground_state": {"method": "r²SCAN", "program": "dft", "energy_above_hull_meV_per_atom": 58, "magnetic_order": "none"}, "notes_on_the_results": {"notes": ["The DFT code has no result, since this run didn't finish."]}, "run_times": {"this_calculation": ["r²SCAN single point with Bader charges, stopped by an error, 3 runs (10 atoms, 280 k-points): 62 to 97 s each on 16 vCPUs (Intel Xeon), summing to 3.9 min."]}}